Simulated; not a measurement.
{"formula": "CeRu4Sb12", "space_group": "Im-3", "property": "a calculation that gave no result", "of": "relaxed structure and ground state", "method": {"name": "rev-vdW-DF2", "program": "VASP 6.6.1", "in_general": "The crystal is relaxed with density functional theory in VASP, a plane-wave PAW code, using rev-vdW-DF2, a nonlocal van der Waals functional, with spin. DFT starts from a learned potential's guess (PET-MAD or PET-OMat) where that lies near the starting structure, and from the starting structure too where the guess goes far. A few collinear magnetic orders are tried wherever a moment survives, and the relaxation keeps the starting symmetry unless such an order lowers it. All this is at 0 K, for perfectly ordered crystals, without zero-point energy, spin–orbit coupling or a Hubbard U. VASP gives the energies, forces and stresses, and our own optimiser moves the atoms and the cell, with the stress corrected for the finite cutoff."}, "notes": ["Its times may leave out other runs that it had begun."], "structure": {"relaxed_in": null, "starting_structure": "a calculated one from the Materials Project", "before_relaxation": {"space_group": "Im-3", "cell": {"a": 9.377}, "sites": [["Ce", "2a", 0, 0, 0], ["Ru", "8c", 0.25, 0.25, 0.25], ["Sb", "24g", 0, 0.158, 0.3383]]}}, "notes_on_the_results": {"notes": ["The electrons did not reach self-consistency."]}, "run_times": {"this_calculation": ["VASP, rev-vdW-DF2 single point (17 atoms, 3×3×3 k-mesh, spin-polarised, light settings): 22 min on 32 vCPUs (AMD EPYC).", "The learned potential PET-OMat, finite-difference Hessian to precondition DFT's relaxation (17 atoms): 8 s on 4 vCPUs (Intel Xeon).", "VASP, rev-vdW-DF2 relaxation, with its SCF unconverged, 2 runs (17 atoms, 4×4×4 k-mesh, spin-polarised): 67 to 84 min each on 32 vCPUs.", "VASP, check of an input that wasn't run, unfinished: 2 s on 32 vCPUs (Intel Xeon).", "Together these used 92 vCPU-hours."]}}